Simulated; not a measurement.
{"formula": "Ca2MgPd2Ga5", "space_group": "P4/mbm", "property": "orbital make-up of the electronic states", "method": {"name": "r²SCAN, with Löwdin's projections of the states", "program": "our DFT code", "known_error": "In our tests on 61 crystals, our DFT code and VASP agreed within 0.05 eV on a centre and 1 point on a share nine times in ten, but another choice of orbitals often changes a share by 10 to 60% of itself, and typically moves a centre by 0.1 eV, or by 0.3 for an early metal's d and 0.7 for a metal's p."}, "notes": ["Our DFT code projects the states on free atoms' orbitals, made orthogonal by Löwdin's method, and our own script averages over energy, so counts and shares are approximate.", "A shell's centre is the mean energy of the middle 80% of its filled states, over all its element's atoms, and its marks are the means around their 10% and 90% points. Its count includes its share of the bonds, so a formally empty shell has one too.", "Energies are from the Fermi level, and states are counted down to −12 eV, or −17 for Ga 4s and Ga 4p. A shell may have gaps between its marks, so its centre is a mean and needn't be a level. Weight in a distant band can pull a mark far out, and the centre too.", "Densities of states are of both spins, and are converged to about 5%, except beside narrow peaks and in dips. Those at the Fermi level are averaged over about 0.1 eV, so beside a steep edge they take in its tail.", "The rest of the states lies in shells that aren't named, such as most elements' outer s, or in no orbital, as between the atoms. Most metals' empty p shells aren't projected on, so their neighbours' counts and shares take in part of that weight.", "The empty d shell of Ca is projected on for the shares, and not for the counts.", "The d shell of Ca is wide enough to take in part of the neighbours' states, so its weight at the Fermi level can be too high."], "values": {"filled_shells": {"Pd 4d": {"electrons_per_atom": 9.3, "centre_eV": -3.58, "lower_mark_eV": -5.0, "upper_mark_eV": -2.3}, "Ga 4s": {"electrons_per_atom": 1.3, "centre_eV": -6.3, "lower_mark_eV": -9.0, "upper_mark_eV": -1.9}, "Ga 4p": {"electrons_per_atom": 2.5, "centre_eV": -2.82, "lower_mark_eV": -7.0, "upper_mark_eV": -0.5}}, "states_at_the_fermi_level_per_eV_per_atom": 0.34, "mean_states_per_eV_per_atom_in_ranges_from_the_fermi_level": {"−1.5 to 0 eV": 0.42, "−0.3 to 0 eV": 0.29, "0 to 0.3 eV": 0.42, "0 to 1.5 eV": 0.33}, "shares_at_the_fermi_level_percent": {"Ga 4p": 51, "Ca 3d": 18, "Pd 4d": 14, "Ga 4s": 11, "the rest": 7}, "states_at_the_fermi_level_per_eV_per_atom_of_its_element": {"Ca 3d": 0.3, "Pd 4d": 0.23, "Ga 4s": 0.076, "Ga 4p": 0.35}}, "structure": {"cell": {"a": 9.565, "c": 4.131}, "sites": [["Ca", "4g", 0.1823, 0.6823, 0], ["Mg", "2a", 0, 0, 0], ["Pd", "4g", 0.3863, 0.8863, 0], ["Ga", "2c", 0, 0.5, 0.5], ["Ga", "8j", 0.0586, 0.2078, 0.5]], "relaxed_in": "r²SCAN", "starting_structure": "a calculated one from the Alexandria database"}, "ground_state": {"method": "r²SCAN", "program": "our DFT code", "energy_above_hull_meV_per_atom": 107, "magnetic_order": "none"}, "notes_on_the_results": {"notes": ["Within 1.5 eV of the Fermi level the density of states, per eV and atom and averaged over about 0.1 eV, is highest (0.53) at −0.60 eV. Within 1.5 eV of the Fermi level it is lowest (0.23) at +0.75 eV."]}, "run_times": {"this_property": ["Our DFT code, r²SCAN single point with density of states, 2 runs (20 atoms, 144 k-points, 784-point k-mesh for the density of states): 65 to 92 s each on 16 vCPUs (Intel Xeon).", "Of these, the runs added for the analysis of the shells (methods run: r²SCAN) used 17 vCPU-minutes.", "Of these, the runs added for the analysis of the Fermi level (methods run: r²SCAN) used 25 vCPU-minutes.", "A calculation may also rest on runs that weren't added for it."]}}